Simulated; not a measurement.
{"material": "Ga0.75Sc0.25N with La on 4.17% of the cation sites, stress-free", "series": ["Wurtzites with 2 La on cation sites, in a cell of 48 formula units, stress-free: the host changes", "Ga0.75Sc0.25N with 2 X on cation sites, in a cell of 48 formula units, stress-free: the element X changes", "Ga0.75Sc0.25N with n La on cation sites, in a cell of 48 formula units, stress-free: the number n changes"], "method": "Plane-wave PAW DFT in our DFT code, with static nuclei, in a neutral periodic cell of 48 formula units, Ga34Sc12La2N48. Structures were searched with the learned potential PET-MAD, which also proposed the steps, and relaxed on r²SCAN+rVV10's forces at the k-point (¼, ¼, ¼). Values in r²SCAN, PBEsol and LDA are each relaxed again in that functional, on its own lattice, and HSE06's are single points on the r²SCAN+rVV10 structures. Energies, gaps and charges are taken on four k-points that include Γ, after a search for lower electronic states, which also tries spin in the main method, and in the others if the gap is narrow. A gap is between the last filled and the first empty level there, a defect's included. The smooth cutoff is centred at 570 eV, or 510 eV in HSE06. The cell's size and c/a are free, and it keeps its hexagonal shape. The cations are in one fixed quasi-random arrangement. Coordinations are Hoppe's effective ones, with their weighted bond lengths. The dopants' and vacancies' sites aren't searched again in the reversed state, so it can differ in energy. Uniform reversal is a climbing elastic band on which the columns of atoms along c are held in step. The atoms are otherwise free. A barrier is its top over the starting state. That top wasn't tested for a second unstable direction, so a lower way may lie beside it. The polarisation is half the charge that a reversal moves along c, by Berry phases. Those phases, and the images' and the reversed state's energies, are at (¼, ¼, ¼). The steepest slope is the field along c at which the band's own path would run downhill throughout. Nothing is relaxed in a field, so it only estimates the intrinsic coercive field. Real films switch by nuclei and moving walls, at lower fields. The free path holds no atoms, and its barrier depends on the cell's size. It was searched with PET-MAD, on which its way between the saddles rests. The other methods have only the saddle that is highest in the main one.", "known_errors": ["The checks against measurements give mean differences, for r²SCAN+rVV10 unless another method is named. Our marks were set beforehand. A value's is in brackets, and changes between compositions or stresses have to be within 50% of their size, with 80% going the right way.", "The polarisation, against the remanent one of AlScN, AlBN, AlYN, AlGdN, GaScN and ZnMgO films: 7% off on 15 values (mark 10%); the changes are 37% off; 6 of 6 go the right way. This met our marks.", "The steepest slope of a uniform reversal's energy against its polarisation, in stress-free cells, against alloy films' coercive fields: 4.0 times as large on 9 values (mark 50%). This missed our marks. In clamped AlScN it's 6 times. Films switch by nuclei and moving walls.", "That slope's relative changes, against those of coercive fields: the changes are 39% off; 12 of 14 go the right way. This met our marks.", "Barriers have no measured values. Other dopants weren't checked, nor the effects of vacancies.", "VASP's r²SCAN+rVV10 differs by 1% on 6 barriers (of 228 meV per formula unit on average).", "In undoped crystals, on 24 barriers (of 409 meV per formula unit on average), the differences from the RPA are 3% for r²SCAN+rVV10, 4% for r²SCAN, 8% for PBEsol, 4% for LDA and 2% for HSE06.", "The free path is searched twice, the second time harder, and the lower sound one is kept. ", "Our DFT code warns that the Berry phases' mesh is coarse, but 2×2×4 k-points changed 7 polarisations by 0.2% at most.", "Another quasi-random arrangement of the dopants changed 12 uniform barriers by 4% on average, and 19 meV per formula unit at most."], "starting_state": {"r²SCAN+rVV10": {"a_A": 3.303, "c_A": 5.223, "c_over_a": 1.581, "mean_u": 0.3853, "least_and_most_buckling_of_a_column_A": [0.29, 0.69], "volume_per_cation_site_A3": 24.67, "by_element": {"Ga": {"coordination": 4.0, "bond_A": 1.96, "bader_charge_e": 1.64}, "Sc": {"coordination": 4.0, "bond_A": 2.084, "bader_charge_e": 1.89}, "La": {"coordination": 4.0, "bond_A": 2.326, "bader_charge_e": 1.84}, "N": {"coordination": 3.8, "bond_A": 1.987, "bader_charge_e": -1.71}}}, "gap_eV": {"r²SCAN+rVV10": 2.52, "HSE06": 3.39}}, "uniform_reversal": {"by the layered hexagonal structure": {"motion": "Each buckled layer flattens, and buckles the other way.", "barrier_meV_per_formula_unit": {"r²SCAN+rVV10": 267.8, "r²SCAN": 276.9, "PBEsol": 241.6, "LDA": 247.1, "HSE06": 273.3}, "polarisation_uC_per_cm2": {"r²SCAN+rVV10": 117.3, "r²SCAN": 117.1, "PBEsol": 117.2, "LDA": 119.2}, "steepest_slope_as_a_field_there_and_back_MV_per_cm": {"r²SCAN+rVV10": [25.0, 24.8], "r²SCAN": [25.7, 25.7], "PBEsol": [22.7, 22.8], "LDA": [23.3, 23.3]}, "reversed_state's_energy_meV_per_formula_unit": {"r²SCAN+rVV10": 7.5, "r²SCAN": 6.9, "PBEsol": 6.0, "LDA": 7.0}, "r²SCAN+rVV10": {"anions'_mean_travel_against_the_cations_A": 1.206, "effective_charge_of_an_anion_over_that_travel_e": -3.0, "images": {"charge_switched_uC_per_cm2": [0.0, 6.4, 15.8, 29.8, 51.4, 81.6, 118.6, 154.5, 184.6, 205.9, 219.7, 228.7, 234.6], "energy_meV_per_formula_unit": [0.0, 11.4, 45.4, 98.3, 166.5, 235.4, 267.6, 237.2, 169.9, 103.0, 51.0, 18.3, 7.5], "largest_force_left_eV_per_A": 0.03}}, "top": {"r²SCAN+rVV10": {"a_A": 3.45, "c_A": 4.638, "c_over_a": 1.344, "mean_u": 0.5016, "least_and_most_buckling_of_a_column_A": [-0.01, 0.0], "volume_per_cation_site_A3": 23.91, "by_element": {"Ga": {"coordination": 3.8, "bond_A": 1.985, "bader_charge_e": 1.66}, "Sc": {"coordination": 4.6, "bond_A": 2.122, "bader_charge_e": 1.9}, "La": {"coordination": 4.8, "bond_A": 2.338, "bader_charge_e": 1.82}, "N": {"coordination": 3.8, "bond_A": 2.021, "bader_charge_e": -1.73}}}, "gap_eV": {"r²SCAN+rVV10": 1.75, "HSE06": 2.5}}}}, "lowest_free_path_found": {"search": "PET-MAD relaxed 10 paths, towards 1 reversed state. The one that was kept, by its r²SCAN+rVV10 top, began as the route by the layered hexagonal structure, taken by single columns. It has 18 high summits in PET-MAD, of which r²SCAN+rVV10 refined 1.", "barrier_meV_per_formula_unit": {"r²SCAN+rVV10": 87.3, "r²SCAN": 81.6, "PBEsol": 80.3, "LDA": 87.1, "HSE06": 78.1}, "r²SCAN+rVV10": {"barrier_eV_per_cell": 4.19, "barrier_over_the_lowest_uniform_one": 0.33, "columns_at_the_top": {"under a fifth of the way": 7, "on their way": 1, "over four fifths of the way": 16}}, "top": {"r²SCAN+rVV10": {"a_A": 3.317, "c_A": 5.297, "c_over_a": 1.597, "mean_u": 0.5423, "least_and_most_buckling_of_a_column_A": [-0.7, 0.74], "volume_per_cation_site_A3": 25.23, "by_element": {"Ga": {"coordination": 3.9, "bond_A": 1.955, "bader_charge_e": 1.64}, "Sc": {"coordination": 3.9, "bond_A": 2.081, "bader_charge_e": 1.9}, "La": {"coordination": 4.1, "bond_A": 2.34, "bader_charge_e": 1.86}, "N": {"coordination": 3.7, "bond_A": 1.983, "bader_charge_e": -1.71}}}, "gap_eV": {"r²SCAN+rVV10": 2.36, "HSE06": 3.18}}}, "changes": {"from": "GaN with Sc on 25% of the cation sites, stress-free", "the barrier to uniform reversal by the layered hexagonal structure, in meV per formula unit": {"r²SCAN+rVV10": -0.4, "r²SCAN": -1.9, "PBEsol": -6.7, "LDA": -5.0, "HSE06": -2.8, "methods_agree_on_the_sign": "too close to tell"}, "the barrier on the lowest free path found, in meV per formula unit": {"r²SCAN+rVV10": -8.1, "r²SCAN": -9.1, "PBEsol": -8.4, "LDA": -7.3, "HSE06": -10.0, "methods_agree_on_the_sign": "yes"}, "the polarisation that reverses by the layered hexagonal structure, in μC/cm²": {"r²SCAN+rVV10": -4.1, "r²SCAN": -4.0, "PBEsol": -4.3, "LDA": -4.5, "methods_agree_on_the_sign": "yes"}}, "r²SCAN+rVV10_structure_at_the_top_by_the_layered_hexagonal_structure": {"cell_A": [[10.351, 0.0, 0.0], [0.0, 11.952, 0.0], [0.0, 0.0, 9.275]], "fractional_positions": {"Ga": "0.9984 0.0034 0.9697; 0.1612 0.2509 0.9661; 0.0040 0.1617 0.2249; 0.1710 0.4028 0.2207; 0.9979 0.9980 0.4717; 0.1610 0.2475 0.4748; 0.9983 0.1591 0.7169; 0.1635 0.4162 0.7194; 0.0018 0.4956 0.9727; 0.1675 0.9266 0.2191; 0.9990 0.4938 0.4699; 0.1693 0.7553 0.4776; 0.0020 0.6708 0.7202; 0.1655 0.9210 0.7204; 0.3339 0.1708 0.2196; 0.4956 0.4113 0.2233; 0.5062 0.2482 0.4751; 0.3320 0.4978 0.9690; 0.5026 0.7476 0.9685; 0.5003 0.9220 0.2178; 0.5028 0.7549 0.4723; 0.5010 0.9183 0.7238; 0.8377 0.2435 0.9800; 0.6650 0.1615 0.2199; 0.6683 0.9980 0.4711; 0.8319 0.2382 0.4628; 0.6686 0.1546 0.7242; 0.6615 0.5075 0.9842; 0.8326 0.7513 0.9640; 0.8335 0.9272 0.2236; 0.6638 0.5025 0.4590; 0.8302 0.7563 0.4795; 0.6687 0.6797 0.7179; 0.8363 0.9191 0.7198", "Sc": "0.1658 0.7564 0.9588; 0.3310 0.0027 0.9708; 0.5057 0.2530 0.9737; 0.3351 0.0010 0.4692; 0.3310 0.1734 0.7203; 0.5019 0.4196 0.7203; 0.3385 0.6687 0.2194; 0.3281 0.4926 0.4680; 0.3387 0.6668 0.7177; 0.6720 0.9939 0.9718; 0.8296 0.4040 0.2220; 0.6613 0.6756 0.2253", "La": "0.9996 0.6674 0.2264; 0.8284 0.4119 0.7214", "N": "0.0005 0.0002 0.2225; 0.1689 0.2421 0.2218; 0.0013 0.1613 0.4650; 0.1544 0.4077 0.4725; 0.0026 0.9988 0.7200; 0.1488 0.2535 0.7209; 0.0001 0.1670 0.9780; 0.1677 0.4155 0.9692; 0.0097 0.4745 0.2201; 0.1851 0.7704 0.2139; 0.0018 0.6668 0.4897; 0.1588 0.9158 0.4714; 0.0173 0.5110 0.7236; 0.1652 0.7587 0.7257; 0.9907 0.6621 0.9571; 0.1576 0.9269 0.9699; 0.3351 0.0083 0.2225; 0.5001 0.2474 0.2204; 0.3343 0.1773 0.4794; 0.5089 0.4105 0.4741; 0.3341 0.9971 0.7202; 0.5163 0.2441 0.7291; 0.3258 0.1760 0.9623; 0.4991 0.4256 0.9707; 0.3306 0.4877 0.2276; 0.4974 0.7643 0.2240; 0.3341 0.6728 0.4723; 0.5090 0.9161 0.4697; 0.3247 0.4935 0.7116; 0.5089 0.7596 0.7185; 0.3404 0.6610 0.9677; 0.4978 0.9071 0.9732; 0.6657 0.0006 0.2193; 0.8338 0.2322 0.2308; 0.6639 0.1608 0.4653; 0.8291 0.4148 0.4589; 0.6661 0.9944 0.7250; 0.8324 0.2196 0.7136; 0.6786 0.1666 0.9797; 0.8304 0.4128 0.9867; 0.6527 0.4972 0.2206; 0.8190 0.7729 0.2301; 0.6664 0.6681 0.4685; 0.8329 0.9211 0.4797; 0.6499 0.5260 0.7240; 0.8348 0.7551 0.7142; 0.6693 0.6712 0.9760; 0.8452 0.9118 0.9652"}}, "run_times": ["one route's r²SCAN+rVV10 relaxations and elastic bands in our DFT code, with starts and steps from PET-MAD (96 atoms): 532 s on 8 vCPUs (AMD EPYC).", "a search for paths with PET-MAD, and its r²SCAN+rVV10 saddles in our DFT code, 2 runs (96 atoms): 2,576 to 5,164 s each on 16 vCPUs (AMD EPYC).", "r²SCAN+rVV10 single points in our DFT code, with a search for lower electronic states and Bader charges (96 atoms): 699 s on 16 vCPUs (AMD EPYC).", "the phases, bands and saddle relaxed again in r²SCAN, in our DFT code, with steps from PET-MAD (96 atoms): 534 s on 8 vCPUs (AMD EPYC).", "r²SCAN single points in our DFT code, with a search for lower electronic states (96 atoms): 425 s on 16 vCPUs (AMD EPYC).", "the phases, bands and saddle relaxed again in PBEsol, in our DFT code, with steps from PET-MAD (96 atoms): 434 s on 8 vCPUs (AMD EPYC).", "PBEsol single points in our DFT code, with a search for lower electronic states (96 atoms): 50 s on 16 vCPUs (AMD EPYC).", "the phases, bands and saddle relaxed again in LDA, in our DFT code, with steps from PET-MAD (96 atoms): 444 s on 8 vCPUs (AMD EPYC).", "LDA single points in our DFT code, with a search for lower electronic states (96 atoms): 38 s on 16 vCPUs (AMD EPYC).", "HSE06 single points in our DFT code, with a search for lower electronic states (96 atoms): 1,178 s on 16 vCPUs (AMD EPYC).", "r²SCAN+rVV10 single points in our DFT code, with a search for lower electronic states and Berry phases (96 atoms): 365 s on 16 vCPUs (AMD EPYC).", "r²SCAN single points in our DFT code, with a search for lower electronic states and Berry phases (96 atoms): 746 s on 16 vCPUs (Intel Xeon).", "PBEsol single points in our DFT code, with a search for lower electronic states and Berry phases (96 atoms): 74 s on 16 vCPUs (AMD EPYC).", "LDA single points in our DFT code, with a search for lower electronic states and Berry phases (96 atoms): 75 s on 16 vCPUs (AMD EPYC)."]}